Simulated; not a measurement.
{"formula": "Sc2CuZn", "space_group": "P4/mmm", "property": "relaxed structure and formation energy", "method": {"name": "r²SCAN", "program": "dft", "known_error": "On alloys and other crystals with few anions or none in our tests, it missed measured formation enthalpies by 0.05 eV per atom and volumes by 1.5% on average. Its competing phases and elements may have used any of our builds. Put on one zero, their energies agreed within 0.13 meV per atom in nine of ten, but about one magnetic run in fifty ended in another state."}, "notes": ["A learned potential took the relaxation's first steps, and DFT finished it. No distortion of lower symmetry was looked for, except any that an order of spins or orbitals brings, so the crystal may be unstable against one.", "The hull is built from a list of measured and predicted phases of these elements, in the same method. Most of those were relaxed by a learned potential and then loosely by DFT, which in a few left the potential's cell as it was.", "In our tests the cohesive energies of 22 transition metals missed by 0.4 eV per atom on average, and a compound carries its elements' errors in proportion.", "The states at the Fermi level are averaged over about 0.1 eV.", "The formation energy is relative to hcp Sc (ferromagnetic in r²SCAN, unlike the real metal; the moments lower that metal by about 40 meV per Sc atom), fcc Cu and hcp Zn."], "structure": {"cell": {"a": 4.642, "c": 3.289}, "sites": [["Sc", "2e", 0, 0.5, 0.5], ["Cu", "1a", 0, 0, 0], ["Zn", "1c", 0.5, 0.5, 0]], "relaxed_in": "r²SCAN", "before_relaxation": {"source": "a guess, made by putting other elements into a known structure and scaling its cell", "space_group": "P4/mmm", "cell": {"a": 4.703, "c": 3.36}, "sites": [["Sc", "2e", 0, 0.5, 0.5], ["Cu", "1a", 0, 0, 0], ["Zn", "1c", 0.5, 0.5, 0]]}}, "values": {"formation_energy_eV_per_atom": -0.329, "energy_above_hull_meV_per_atom": 10, "cohesive_energy_eV_per_atom": 3.68, "band_gap_eV": 0.0, "states_at_fermi_level_per_eV_per_atom": 0.65, "unenhanced_sommerfeld_coefficient_mJ_per_K2_per_mol_of_atoms": 1.53, "density_g_per_cm3": 5.13, "volume_Å3_per_atom": 17.72, "magnetic_order": "none", "dimensions_of_bonding": 3, "is_polar": false, "nearest_neighbours_Å": {"Sc–Cu": 2.84, "Sc–Zn": 2.84}, "neighbours": {"Sc": "4 Cu at 2.84 Å, 4 Zn at 2.84 Å and 6 Sc (4 at 3.28 and 2 at 3.29 Å)", "Cu": "8 Sc at 2.84 Å, 4 Zn at 3.28 Å and 2 Cu at 3.29 Å", "Zn": "8 Sc at 2.84 Å, 4 Cu at 3.28 Å and 2 Zn at 3.29 Å"}, "lowest_mixture_of_other_formulas": [{"formula": "ScCu", "space_group": "Pm-3m", "share_of_atoms": 0.5, "formation_energy_eV_per_atom": -0.27, "structure_is_from": "the Materials Project"}, {"formula": "ScZn", "space_group": "Pm-3m", "share_of_atoms": 0.5, "formation_energy_eV_per_atom": -0.407, "structure_is_from": "the Materials Project"}], "energy_above_that_mixture_meV_per_atom": 10}, "notes_on_the_results": {"notes": ["Another structure of this formula, one from the Materials Project in space group Fm-3m, lies 2 meV per atom above the crystal, which counts as a tie, and has nearly the same volume.", "No lower state came from starting with parallel or opposed spins."]}, "run_times": {"relaxation_and_ground_state": ["The learned potential PET-MAD, first guess at the structure, which DFT may not use (4 atoms): 13 s on 4 vCPUs (AMD EPYC).", "r²SCAN single point, 10 runs: from 7 s (4 atoms, 432 k-points, light settings) to 29 s (8 atoms, 216 k-points, spin-polarised, light settings) on 4 vCPUs (Intel Xeon), summing to 2.9 min.", "r²SCAN relaxation (4 atoms, 504 k-points, 4 steps): 20 s on 4 vCPUs (Intel Xeon).", "r²SCAN relaxation (4 atoms, 2,744 k-points, 4 steps): 18 s on 16 vCPUs (Intel Xeon).", "r²SCAN single point with band energies (4 atoms, 588 k-points, bands at 282 k-points): 20 s on 4 vCPUs (Intel Xeon).", "Together these used 20 vCPU-minutes."]}}